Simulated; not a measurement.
{"formula": "AgSiBO4", "space_group": "I-4", "property": "infrared spectrum", "method": {"name": "r²SCAN, from the harmonic vibrations at Γ and the Born charges", "program": "dft", "known_error": "In our tests of r²SCAN on 200 measured infrared and Raman lines of 41 crystals, half of the frequencies were within 1.6% and nine in ten within 7%, soft ones worst, but no intensity was compared with a measurement."}, "notes": ["By symmetry, the optical modes are 3A, seen in Raman spectra alone; and 5B + 5E, seen in both Raman and infrared spectra.", "Only a few kinds of bond are examined in naming a mode's motion, so it may also stretch others.", "The lines are at their harmonic, transverse frequencies. Stability away from Γ wasn't calculated. Intensities are areas, averaged over directions and for a mole of the formula as it's written. A relative one has the largest as 100, and is null where symmetry forbids the line. Brackets give the direction of the field that is absorbed. Only the main shares of the kinetic energy are given.", "The remaining notes are on the crystal's structure and ground state.", "r²SCAN puts Cu's and Ag's filled d levels too high, so such a compound's gap is typically 0.8 to 1.5 eV too narrow, and can close."], "structure": {"cell": {"a": 4.757, "c": 6.935}, "sites": [["Ag", "2a", 0, 0, 0], ["Si", "2b", 0, 0, 0.5], ["B", "2c", 0, 0.5, 0.25], ["O", "8g", 0.1022, 0.2649, 0.3692]], "relaxed_in": "r²SCAN", "starting_structure": "a calculated one from the Alexandria database"}, "values": {"infrared_active_lines": 10, "strongest_line_cm-1": 967, "its_intensity_km_per_mol": 2648, "total_intensity_km_per_mol": 6298, "highest_polar_longitudinal_frequency_cm-1": 1137, "lines": [{"frequency_cm-1": 116, "symmetry": "B (∥ c)", "relative_intensity": 1, "raman_active": true, "kinetic_energy": "Ag 49%, O 32%"}, {"frequency_cm-1": 125, "symmetry": "E (⊥ c)", "relative_intensity": 2, "raman_active": true, "kinetic_energy": "O 53%, Ag 36%"}, {"frequency_cm-1": 229, "symmetry": "E (⊥ c)", "relative_intensity": 0, "raman_active": true, "kinetic_energy": "O 77%"}, {"frequency_cm-1": 391, "symmetry": "A", "relative_intensity": null, "raman_active": true, "kinetic_energy": "O 100%"}, {"frequency_cm-1": 431, "symmetry": "A", "relative_intensity": null, "raman_active": true, "kinetic_energy": "O 100%"}, {"frequency_cm-1": 495, "symmetry": "B (∥ c)", "relative_intensity": 17, "raman_active": true, "kinetic_energy": "O 69%, Si 29%"}, {"frequency_cm-1": 526, "symmetry": "B (∥ c)", "relative_intensity": 2, "raman_active": true, "kinetic_energy": "O 93%"}, {"frequency_cm-1": 558, "symmetry": "E (⊥ c)", "relative_intensity": 35, "raman_active": true, "kinetic_energy": "O 60%, Si 34%"}, {"frequency_cm-1": 842, "symmetry": "B (∥ c)", "relative_intensity": 7, "raman_active": true, "kinetic_energy": "B 75%, Si 21%", "motion": "stretches B–O"}, {"frequency_cm-1": 858, "symmetry": "E (⊥ c)", "relative_intensity": 22, "raman_active": true, "kinetic_energy": "B 73%, Si 19%", "motion": "stretches B–O"}, {"frequency_cm-1": 948, "symmetry": "B (∥ c)", "relative_intensity": 50, "raman_active": true, "kinetic_energy": "O 72%, Si 17%", "motion": "stretches B–O"}, {"frequency_cm-1": 967, "symmetry": "E (⊥ c)", "relative_intensity": 100, "raman_active": true, "kinetic_energy": "O 72%, Si 17%", "motion": "stretches B–O"}, {"frequency_cm-1": 1057, "symmetry": "A", "relative_intensity": null, "raman_active": true, "kinetic_energy": "O 100%"}]}, "ground_state": {"method": "r²SCAN", "program": "dft", "energy_above_hull_meV_per_atom": 40, "magnetic_order": "none"}, "notes_on_the_results": {"notes": ["The Born charges, as means over directions and each element's atoms, are 1.33 for Ag, 3.43 for Si, 2.76 for B and −1.88 for O. A line's dipole needn't follow from the mean Born charges, since their principal values run from −2.86 to −1.16 for O."]}, "run_times": {"this_property": ["r²SCAN DFPT Γ-point phonons, permittivity and Born charges with their ground state (7 atoms, 5×5×5 k-mesh, further k-points of its own for the field's response): 20 s on 16 vCPUs (Intel Xeon)."]}}